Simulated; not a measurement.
{"formula": "Fe3W4N8", "space_group": "C2/m", "property": "plasma frequency and Fermi velocity", "method": {"name": "r²SCAN", "program": "The DFT code and BoltzTraP2 26.3.1", "known_error": "In our tests on 28 metals, its plasma frequencies missed the measured ones by 13% in the median and were mostly too high, most of all in the magnets Fe and FeSn, at 1.7 and 2.6 times the measured."}, "notes": ["BoltzTraP2 interpolated the bands from 1170 irreducible k-points. The sums over the Fermi surface are at 300 K, without spin–orbit coupling. The plasma frequency is Drude's, unscreened. All electrons are taken to have one mean free path λ, which isn't calculated. Correlations that make electrons heavier are left out.", "These are the figures of the magnetic order that is given, and can change much with that order.", "The remaining notes are on the crystal's structure and ground state.", "r²SCAN can give a metal moments that are too large, or that the real one lacks, and can choose the wrong order."], "structure": {"cell": {"a": 21.871, "b": 2.884, "c": 4.971, "beta": 101.86}, "sites": [["Fe", "2a", 0, 0, 0], ["Fe", "4i", 0.2516, 0, 0.2529], ["W", "4i", 0.1245, 0, 0.134], ["W", "4i", 0.381, 0, 0.3683], ["N", "4i", 0.0641, 0, 0.7562], ["N", "4i", 0.1833, 0, 0.8518], ["N", "4i", 0.316, 0, 0.6417], ["N", "4i", 0.4362, 0, 0.7632]], "relaxed_in": "r²SCAN", "starting_structure": "a calculated one from the Materials Project"}, "values": {"plasma_frequency_eV": 2.29, "rms_fermi_velocity_1e5_m_per_s": 2.76, "resistivity_times_mean_free_path_1e-16_ohm_m2": 29.0, "lowest_plasma_frequency_eV": 1.02, "highest_plasma_frequency_eV": 2.93, "resistivity_times_mean_free_path_along_best_axis_1e-16_ohm_m2": 19.2, "resistivity_times_mean_free_path_along_worst_axis_1e-16_ohm_m2": 112, "spin_polarisation_of_current_percent": -48}, "ground_state": {"method": "r²SCAN", "program": "dft", "energy_above_hull_meV_per_atom": 34, "magnetic_order": "ferrimagnetic"}, "notes_on_the_results": {"notes": ["The plasma frequency is 2.93 eV at 2° from c, 2.49 along b and 1.02 at 2° from the normal to the bc plane, with a root mean square of 2.29.", "The resistivity times λ is 19.2 × 10⁻¹⁶ Ω m² at 4° from c, 23.5 along b and 112 at 4° from the normal to the bc plane, with a harmonic mean of 29.0.", "The mean plasma frequency is 1.17 eV for the majority spin and 1.98 eV for the minority spin, which add in squares. In these sums the two spins have 0.05 and 0.22 states per eV and atom, with root-mean-square velocities of 3.44 and 2.61 × 10⁵ m/s. With one relaxation time, the current's spin polarisation is 48%, in favour of the minority spin."]}, "run_times": {"this_property": ["r²SCAN single point with band energies, 6 runs (15 atoms, 640 k-points, spin-polarised): from 59 s (bands at 146 k-points) to 1.7 min (bands at 585 k-points) on 16 vCPUs (Intel Xeon), summing to 8.4 min.", "BoltzTraP2, band interpolation and Boltzmann transport, 3 runs (15 atoms, 9 bands): from 3 s (146 irreducible k-points) to 9 s (1,170 irreducible k-points) on 4 vCPUs (AMD EPYC), summing to 16 s.", "Together these used 2.2 vCPU-hours."]}}